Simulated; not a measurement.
{"formula": "Bi2O2(TeO3)", "space_group": "Aem2", "property": "Seebeck coefficient against doping and temperature", "of": {"carriers": "holes"}, "method": {"name": "Boltzmann equation at a constant relaxation time, on r²SCAN's bands with spin–orbit coupling and without rVV10", "program": "The DFT code and BoltzTraP2 26.3.1", "known_error": "In our only tests with gaps over 1 eV in r²SCAN, on three oxides and TiCoSb, whose gaps reach 2.2 eV, it fell short of all 14 measured coefficients, typically by a third. Our checks add no k-points between the lines that a note describes, so a value can occasionally be off by several times what they show, above all where many bands cross near an edge, as in a supercell."}, "notes": ["Each mass is that of one parabolic band with as many holes and the same conductivity or Seebeck coefficient.", "The values without an axis are for grains of all orientations side by side.", "While one sign of carrier conducts, the coefficient depends on how the relaxation time changes with energy, and not on its length. The second set of values has scattering in proportion to the density of states, which in doped crystals missed measurements by more, nearly always falling short, and sometimes had the wrong sign.", "The highest power factor is sought among the dopings of 10¹⁷ to 10²¹ per cm³ that give the coefficient the carriers' own sign, and leave the Fermi level within 0.5 eV of the gap.", "Doping only moves the Fermi level in the static crystal's bands, which is crude at 10²¹ per cm³. Phonon drag and polarons are left out, and whether the crystal can be so doped or so heated isn't calculated.", "The remaining notes are on the crystal's structure and ground state.", "Without spin–orbit coupling, a wide gap in r²SCAN+rVV10 of an oxide of Bi is typically within about 10% of the measured edge of absorption."], "values": {"net_doping_per_cm3": [1e+18, 1e+19, 1e+20, 1e+21], "seebeck_coefficient_microvolt_per_K": {"300 K": [569, 372, 185, 37], "600 K": [654, 456, 260, 81], "900 K": [706, 508, 311, 126]}, "seebeck_coefficient_with_scattering_by_density_of_states_microvolt_per_K": {"300 K": [511, 314, 129, -17], "600 K": [596, 398, 202, 20], "900 K": [649, 451, 254, 63]}, "seebeck_coefficient_by_axis_microvolt_per_K": {"a": {"300 K": [563, 366, 178, 13], "600 K": [640, 442, 246, 62], "900 K": [693, 494, 297, 112]}, "b": {"300 K": [578, 381, 194, 46], "600 K": [661, 463, 267, 82], "900 K": [706, 508, 310, 118]}, "c": {"300 K": [566, 370, 187, 77], "600 K": [679, 482, 289, 123], "900 K": [742, 544, 348, 166]}}, "conductivity_over_relaxation_time_1e18_per_ohm_m_s": {"300 K": [0.015, 0.15, 1.5, 8.7], "600 K": [0.01, 0.1, 0.98, 6.3], "900 K": [0.0067, 0.067, 0.64, 4.6]}, "conductivity_over_relaxation_time_by_axis_1e18_per_ohm_m_s": {"a": {"300 K": [0.024, 0.24, 2.2, 11], "600 K": [0.015, 0.15, 1.4, 7.8], "900 K": [0.0089, 0.089, 0.85, 5.7]}, "b": {"300 K": [0.016, 0.16, 1.6, 11], "600 K": [0.012, 0.12, 1.1, 7.6], "900 K": [0.0077, 0.076, 0.74, 5.4]}, "c": {"300 K": [0.0064, 0.063, 0.59, 4.3], "600 K": [0.0047, 0.047, 0.45, 3.5], "900 K": [0.0035, 0.035, 0.34, 2.8]}}, "fermi_level_below_the_valence_band_top_eV": {"300 K": [-0.11, -0.05, 0.02, 0.15], "600 K": [-0.28, -0.16, -0.04, 0.12], "900 K": [-0.49, -0.31, -0.13, 0.08]}, "conductivity_mass_in_electron_masses": {"300 K": [1.8, 1.8, 1.9, 3.3], "600 K": [2.7, 2.7, 2.9, 4.5], "900 K": [4.2, 4.2, 4.4, 6.1]}, "seebeck_mass_in_electron_masses": {"300 K": [1.8, 1.8, 1.8, 1.2], "600 K": [1.7, 1.7, 1.7, 1.4], "900 K": [1.7, 1.7, 1.7, 1.6]}, "highest_power_factor_over_relaxation_time_1e10_W_per_m_K2_s": {"300 K": 5.1, "600 K": 7.8, "900 K": 8.8}, "doping_at_that_power_factor_per_cm3": {"300 K": 1e+20, "600 K": 3e+20, "900 K": 4e+20}, "seebeck_coefficient_at_that_power_factor_microvolt_per_K": {"300 K": 157, "600 K": 182, "900 K": 190}, "gap_of_these_bands_eV": 2.44}, "structure": {"cell": {"a": 11.542, "b": 16.442, "c": 5.497}, "sites": [["Bi", "4c", 0.1208, 0.25, 0], ["Bi", "4c", 0.3763, 0.25, 0.4822], ["Bi", "8d", 0.1088, 0.085, 0.4682], ["Te", "8d", 0.3685, 0.0797, 0.9602], ["O", "4a", 0, 0, 0.2671], ["O", "4c", 0.2095, 0.25, 0.3492], ["O", "8d", 0.0186, 0.1606, 0.1884], ["O", "8d", 0.2349, 0.0454, 0.1216], ["O", "8d", 0.2965, 0.1593, 0.7682], ["O", "8d", 0.4336, 0.1449, 0.2061]], "relaxed_in": "r²SCAN+rVV10", "starting_structure": "a measured one from the Crystallography Open Database"}, "ground_state": {"method": "r²SCAN+rVV10", "program": "dft", "energy_above_hull_meV_per_atom": 0, "magnetic_order": "none"}, "notes_on_the_results": {"notes": ["The bands have a gap of 2.44 eV, against a gap of 2.52 eV without spin–orbit coupling.", "Within 0.3 eV of their top, the valence bands have maxima at the zone-boundary point k = (0.5, 1, 0) (one valley) and at a point near k = (0, 1, 0.33) (2 valleys, 0.25 eV lower). Here k is in the reciprocal axes of the conventional cell. Valleys with a barrier of under 15 meV between them count as one. Where two bands cross, the interpolation can make the crossing look like a valley.", "The sums count the calculated bands' states within 1.2 eV of the band edges, with BoltzTraP2's limit on the Fermi function's argument (fd._FD_XMAX) set to 60. For the second set, our script finds the mean squared velocity at each energy in bins of 0.005 meV, on up to eight randomly shifted k-meshes.", "BoltzTraP2 interpolated the bands from 459 k-points that symmetry leaves distinct, and misses further points near the edges by about 1 meV. The crystal's lattice planes lie up to 11.5 Å apart, so each k-point near a band edge was put on a line of 16 across the zone, at right angles to those planes. As a check, the sums were repeated with lines of half as many, and with a Fourier series that is smoother from one line to the next, each time with other random shifts. That changes the given tables of Seebeck coefficients and conductivities by 1% or less, with a coefficient's size taken as at least 86 μV/K and at most 500."]}, "run_times": {"this_property": ["r²SCAN single point (32 atoms, 24 k-points): 40 s on 4 vCPUs (Intel Xeon 6975P-C).", "r²SCAN single point (32 atoms, 96 k-points): 19 s on 16 vCPUs (AMD EPYC).", "r²SCAN single point with band energies, 2 runs (32 atoms, 24 k-points): 52 s (bands at 9 k-points) and 1.9 min (bands at 28 k-points) on 4 vCPUs (Intel Xeon).", "r²SCAN+SOC single point with band energies, 6 runs (32 atoms, 24 k-points): from 93 s (bands at 28 k-points) to 19 min (bands at 115 k-points) on 16 vCPUs, summing to 39 min.", "BoltzTraP2, band interpolation and Boltzmann transport, 3 runs (32 atoms, 36 bands): from 17 s (249 irreducible k-points) to 39 s (459 irreducible k-points) on 4 vCPUs (AMD EPYC), summing to 85 s.", "BoltzTraP2, band interpolation and search for valleys (32 atoms, 36 bands, 119 irreducible k-points): 3 s on 4 vCPUs (AMD EPYC).", "Together these used 11 vCPU-hours."]}}